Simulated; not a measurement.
{"formula": "Dy3Cu4Sn4", "space_group": "Immm", "property": "surface energy and work function", "of": {"face": "(1 0 0)", "termination": "Dy3Cu4Sn4, with Dy3Cu4Sn4 at 2.22 Å beneath it as cut"}, "method": {"name": "r²SCAN on a slab", "program": "our DFT code", "known_error": "In our r²SCAN tests, work functions were 0.2 eV too low on average and up to 0.7 (37 faces of 16 crystals), and five elements' mean surface energies within 21% of measurement; compounds' are untested."}, "notes": ["The surface stress is rough: in our test on one face of a metal, it went from 0.8 to 1.9 N/m with the mesh and the thickness.", "The cut breaks 15.8 Dy–Sn (3.03 to 3.26 Å), 7.9 Cu–Sn (2.65 Å) and 7.9 Dy–Cu (3.15 Å) bonds per nm², for the two new faces together.", "The slab is bare and stoichiometric. A learned potential (PET-OMat) chose its cut and starting positions, from which r²SCAN relaxed it. A reconstruction may have been missed, and no other thickness was tried.", "The values leave out spin–orbit coupling.", "The remaining notes are on the crystal's structure and ground state.", "Dy is calculated as trivalent, with its 4f electrons held in the core, so their moment and levels are left out. Its PAW file is pslibrary's, regenerated with an added f projector that was set by agreement with VASP.", "The ground state's values with spin–orbit coupling are our DFT code's without it, plus the changes that VASP finds in r²SCAN, since our DFT code can't add it with our PAW files that hold 4f electrons in the core."], "values": {"surface_energy_J_per_m2": 1.4, "work_function_eV": 4.07, "tensile_surface_stress_averaged_over_directions_N_per_m": 1.7, "outer_atoms_move_out_from_slab_middle_A": {"Sn": 0.24, "Cu": -0.25, "Dy": {"least": -0.11, "greatest": 0.02}}}, "structure": {"cell": {"a": 4.441, "b": 6.912, "c": 14.623}, "sites": [["Dy", "2a", 0, 0, 0], ["Dy", "4j", 0.5, 0, 0.3682], ["Cu", "8l", 0, 0.3132, 0.3295], ["Sn", "4h", 0, 0.2026, 0.5], ["Sn", "4i", 0, 0, 0.2164]], "relaxed_in": "r²SCAN", "starting_structure": "a calculated one from the Materials Project", "slab": {"atoms": 55, "thickness_A": 11.1, "surface_cell": {"a": 6.91, "b": 14.62, "gamma": 90.0}}}, "ground_state": {"method": "r²SCAN", "program": "our DFT code", "energy_above_hull_meV_per_atom": 0, "magnetic_order_without_4f_moments": "none"}, "run_times": {"this_property": ["The learned potential PET-OMat, first guess at the structure, which DFT may not use (11 atoms): 11 s on 4 vCPUs (AMD EPYC).", "The learned potential PET-OMat, screening and relaxations of candidate slabs, 3 runs (at most 112 atoms): from 61 s (1 face) to 7.3 min (13 faces) on 16 vCPUs, summing to 9.9 min.", "Our DFT code, r²SCAN relaxation in a fixed cell (22 atoms, 45 k-points, cell with vacuum, 6 steps): 2.0 min on 4 vCPUs (Intel Xeon 6975P-C).", "Our DFT code, r²SCAN single point, 6 runs: from 26 s (11 atoms, 960 k-points) to 70 s (55 atoms, 32 k-points, cell with vacuum) on 16 vCPUs (AMD EPYC), summing to 4.7 min.", "Our DFT code, r²SCAN relaxation in a fixed cell, 2 runs (cell with vacuum, 5 steps): 66 s (22 atoms, 54 k-points) and 1.9 min (55 atoms, 18 k-points) on 16 vCPUs (Intel Xeon).", "Together these used 4.9 vCPU-hours.", "These runs were for 3 cuts of its faces together."]}}